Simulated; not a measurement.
{"material": "amorphous Al₄₉Y₂₉Hf₂₂ oxide", "nominal_atomic_percent": {"Al": 18.77, "Hf": 8.43, "O": 61.69, "Y": 11.11}, "how_its_cells_were_made": "The learned potential PET-MAD-S 1.6 cooled 6 melts of about 100 atoms (starting temperature 4300 to 4400 K) at 94 to 98 K/ps, with its pressure corrected to DFT's, to 45% of their starting temperature, and then to 300 K in a few ps. VASP, in r²SCAN+rVV10 without spin, then relaxed each glass's atoms and volume at 0 K. Springs kept the hot anions from pairing. So fast a quench leaves more disorder than a real glass has, and the composition may really crystallise or unmix.", "cell": "Number 4 of 6. One cell's values scatter about the glass's.", "atoms_in_the_cell": {"Al": 19, "Hf": 9, "O": 63, "Y": 11}, "structure": {"method": "A learned potential's quench, last relaxed in r²SCAN+rVV10 by our DFT code.", "cubic_cell_side_angstrom": 10.751, "positions_angstrom": {"Al": [[7.75, 3.93, 7.29], [10.31, 9.75, 0.92], [8.9, 7.28, 2.41], [0.6, 10.02, 8.85], [0.94, 8.66, 3.26], [8.04, 9.75, 9.46], [2.88, 8.15, 10.3], [7.86, 9.11, 6.44], [5.85, 4.63, 9.46], [2.75, 1.35, 9.04], [1.5, 5.94, 4.94], [7.73, 2.35, 2.4], [2.42, 0.41, 6.28], [6.27, 2.57, 5.0], [7.41, 9.95, 1.59], [10.65, 8.44, 5.98], [3.46, 8.68, 7.54], [5.28, 10.15, 10.12], [3.37, 10.06, 1.89]], "Hf": [[5.3, 4.74, 2.98], [5.46, 0.5, 3.18], [0.2, 6.66, 10.37], [0.57, 0.75, 3.58], [8.39, 1.91, 9.58], [7.72, 6.43, 5.37], [2.35, 5.9, 2.19], [3.0, 4.89, 9.83], [9.78, 0.85, 6.82]], "O": [[7.26, 3.64, 9.06], [5.86, 2.54, 2.64], [4.38, 0.93, 9.71], [10.55, 0.58, 1.64], [7.35, 2.38, 0.56], [9.48, 0.25, 8.96], [7.42, 8.26, 2.17], [1.45, 4.98, 0.56], [7.94, 0.08, 6.44], [7.71, 3.06, 4.17], [2.24, 1.12, 4.71], [8.91, 4.84, 6.16], [10.2, 8.55, 2.31], [5.92, 5.96, 4.55], [6.47, 8.17, 5.88], [4.87, 9.47, 8.33], [1.06, 4.23, 5.69], [8.83, 6.13, 3.73], [7.94, 8.62, 8.12], [9.18, 3.36, 2.08], [0.89, 5.25, 3.38], [4.34, 6.56, 2.46], [4.18, 7.18, 6.95], [4.43, 4.51, 8.41], [6.88, 0.39, 9.21], [6.78, 5.58, 7.15], [1.74, 9.93, 2.42], [4.02, 6.83, 10.03], [1.03, 0.71, 7.36], [6.79, 5.31, 1.82], [3.87, 9.34, 0.36], [1.56, 5.89, 8.86], [0.01, 8.79, 10.21], [8.98, 8.06, 5.58], [6.51, 8.79, 10.24], [2.03, 7.43, 3.77], [3.22, 5.58, 4.88], [3.1, 9.54, 6.07], [4.83, 4.31, 0.12], [8.64, 10.02, 0.38], [3.48, 1.35, 7.36], [3.74, 1.03, 2.1], [10.1, 1.56, 4.95], [9.67, 5.66, 9.25], [5.89, 10.72, 1.06], [9.03, 2.58, 7.6], [7.55, 0.49, 2.84], [0.97, 2.57, 2.91], [9.87, 3.0, 10.22], [3.4, 4.14, 2.38], [0.62, 6.85, 6.15], [1.86, 7.46, 0.83], [1.45, 0.49, 9.93], [4.5, 9.47, 3.19], [2.48, 2.92, 9.84], [9.55, 6.4, 1.03], [10.48, 9.42, 7.36], [5.6, 0.93, 5.1], [6.4, 2.92, 6.71], [0.38, 9.55, 4.67], [4.8, 3.52, 4.7], [2.2, 8.82, 8.78], [6.72, 6.06, 9.93]], "Y": [[8.42, 4.65, 0.32], [2.55, 3.27, 4.25], [0.03, 5.05, 7.45], [4.75, 5.0, 6.36], [9.84, 3.91, 4.07], [6.09, 7.49, 8.32], [4.95, 2.21, 0.63], [5.83, 7.14, 0.88], [5.61, 0.76, 7.38], [0.75, 2.41, 0.66], [4.3, 7.76, 4.65]]}}, "density": {"method": "The volume that VASP's r²SCAN+rVV10 gave after the learned potential's quench.", "known_error": "It was 4% from the measured density (root mean square) in 45 oxide glasses and dense films.", "g_per_cm3": 5.49}, "thermal_conductivity": {"method": "Calculated by the harmonic theory of Allen and Feldman, in r²SCAN+rVV10 without spin, by our plane-wave PAW DFT code. That relaxed the cell's atoms again at its volume, to 0.003 eV/Å, and found its force constants by perturbation theory, at 500 eV and Γ. They were interpolated to 4×4×4 wavevectors, with the long-ranged forces of the Born charges. A mode's diffusivity sums its couplings to the others by the heat flux, and we gave that sum's delta function a Gaussian's standard deviation of 1.2 meV, which is four spacings of the lower half of the modes. The modes have Bose–Einstein statistics, and the structure is frozen at every temperature. Anharmonicity, the long free paths of sound waves, any electrons' heat and a film's interfaces are left out.", "known_error": "It usually reads low, and it failed its check on films. For about 55 bulk oxide glasses at room temperature, it gave a median 0.8 of the measured value, and 0.65 to 1.1 for eight in ten. About a quarter of those were measured as diffusivities, which we multiplied by our own heat capacities. For 19 oxide and nitride films the median was 0.8 too, but that range was 0.5 to 1.6, and it predicted the changes between one laboratory's films no better than assuming none. In–Zn and In–Ga–Zn oxides read 0.45 to 0.75, and no oxide of Hf or Zr could be checked. Other temperatures are nearly unchecked, and the cold values can be much lower still, as Si₃N₄'s was at 100 K.", "at_300_k_w_per_m_k": 0.877, "along_x_y_and_z_at_300_k_w_per_m_k": [0.871, 0.787, 0.974], "by_temperature_w_per_m_k": {"100 K": 0.392, "150 K": 0.568, "200 K": 0.703, "250 K": 0.804, "300 K": 0.877, "400 K": 0.971, "500 K": 1.02, "600 K": 1.06}}, "dielectric_response": {"method": "Perturbation theory in r²SCAN+rVV10 by our DFT code, on a shifted 2×2×2 mesh, with the ions' part from the harmonic modes at Γ. One soft mode can dominate that part in a cell.", "known_error": "These weren't themselves checked against measurements. In 356 oxide cells both constants were a median 2% above those of a method in VASP, whose static constant erred by about 25% against measured oxides. That one was 1.6 to 1.8 times too high for five of nine films with much La or Zr, and only 0.4 to 0.6 of the four highest measured constants, those of Nb₂O₅, SrTa₂O₆, LaLuO₃ and a bismuth borate.", "electronic_dielectric_constant": 3.52, "static_dielectric_constant": 13.9, "mean_born_charges_e": {"Al": 2.81, "Hf": 4.58, "O": -2.16, "Y": 3.75}}, "run_times": ["r²SCAN+rVV10 relaxation, perturbation theory with a field and Allen–Feldman sums in our DFT code (102 atoms): 507 s on 16 vCPUs (AMD EPYC)."]}